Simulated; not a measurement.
{"material": "amorphous Si₀.₉Sc₀.₁O₁.₉₅ on InAlAs₂", "family": "amorphous insulators on silicon, germanium and other cubic channels", "design": {"channel": "InAlAs2", "host": "Si", "guest": "Sc", "share": 0.1, "nitrogen": 0}, "what": "one periodic stack of amorphous Si₀.₉Sc₀.₁O₁.₉₅ and InAlAs₂(001), with two interfaces", "formula": "Al24In24Sc6As40O119Si49", "method": "A stack is periodic, with two abrupt interfaces on InAlAs₂(001), and has no native oxide, interlayer, hydrogen or fixed charge. Both of the channel's faces end in Al and In. The insulator has just enough extra anions to take the electrons of the faces' cut bonds. The channel is an unstrained, ordered cell of eight atoms, and not a random alloy. The insulator was melted and quenched between the faces by the learned potential PET-MAD, with every mass set to 25 u, under restraints that keep the channel whole, its back bonds free of anions, the anions apart and the film unpolarised. Then r²SCAN relaxed it for up to about eight steps at one k-point, with the channel's inner planes held, and lined up the two sides by the potentials at their atoms. The insulator's edges are medians over 6 cells of the glass alone, which PET-MAD quenched and r²SCAN relaxed. They are from PBE0 with 1/ε∞ of exact exchange, in one snapshot of PET-MAD's zero-point and 300 K vibrations. The channel's edges are HSE06's at r²SCAN's lattice, with the valence edge raised as spin–orbit coupling raises r²SCAN's. The code is our DFT code, but for the channel's lattice and spin–orbit shift and the glass's ε∞, which are VASP's.", "check_against_measurements": {"summary": "This method failed its check, against internal photoemission from one group on 12 channels and photoemission from seven groups on silicon. Between channels, a change in the insulator's conduction edge over the channel's valence edge was 0.68 eV off (root mean square), where 0.5 was allowed and predicting no change gives 0.70. A change of insulator was 0.69 eV off for electrons, against 0.64, and 0.87 for holes, against 0.92. Without silica, both were about twice as far off as predicting no change. Against internal photoemission, the conduction edges of insulators other than silica lay 0.5 eV too low on silicon, on average, and 0.5 eV too high on germanium. Barriers for holes were 0.7 eV too high on average, and Al₂O₃'s and HfO₂'s on silicon 0.9 to 2.3 eV too high. Nine of the alloy channels weren't compared, SiGe among them. The channel's gap, which the barrier for electrons subtracts, is unchecked, as are the density, the permittivity and the bonds.", "properties": {}}, "caveats": ["The potential feels no long-range field, and it sets where the ions near the interface end up, and so the interface's dipole. Melting eight pairs again in r²SCAN moved their mean barriers by up to 0.7 eV, and the standard errors leave that out.", "A stack has a gap if r²SCAN gives it over 0.3 eV at its one k-point. The others are averaged in, and the mean is unsound if they are the majority.", "By our own rule, a cell is partly crystallised if its cations' strongest Bragg peak is over half a perfect crystal's. Glassy ones have 0.15 to 0.4 of it, and some lie between.", "The hybrid's gaps of these glasses can miss those of real films by about 2 eV either way. Silica's is 9.9 eV against a measured 8.9 (Afanas'ev and Stesmans, 2000)."], "this_stack": {"electron_barrier_ev": 3.478, "hole_barrier_ev": 4.284, "r2scan_gap_at_one_k_point_ev": 1.699}, "mean_of_all_stacks": {"electron_barrier_ev": 3.291, "hole_barrier_ev": 4.475, "percent_with_a_gap": 90.0}, "partly_crystallised": false, "strongest_bragg_peak_of_the_cations": 0.156, "mean_atom_of_the_channel_faces": {"bonds_to_insulator_anions": 2.0, "bonds_to_insulator_cations": 0.062, "bonds_along_the_face": 0.0, "share_with_under_four_bonds": 0.062}, "largest_force_left_ev_angstrom": 0.066, "quench_ps": 13.8, "structure_from_learned_potential": {"lattice_angstrom": [[11.771, 0.0, 0.0], [0.0, 11.771, 0.0], [0.0, 0.0, 33.959]], "sites_fractional": [["Al", 0.9901, 0.1208, 0.4482], ["In", 0.2634, 0.2479, 0.4124], ["Al", 0.0144, 0.5366, 0.4349], ["In", 0.249, 0.7502, 0.4281], ["Al", 0.4763, 0.9476, 0.4357], ["In", 0.7117, 0.2358, 0.4389], ["Al", 0.5578, 0.5096, 0.4358], ["In", 0.7587, 0.732, 0.4268], ["As", 0.1053, 0.3832, 0.3883], ["As", 0.4018, 0.1011, 0.3871], ["As", 0.0996, 0.8842, 0.3966], ["As", 0.4014, 0.6202, 0.3946], ["As", 0.6092, 0.3663, 0.3871], ["As", 0.8711, 0.1397, 0.3915], ["As", 0.6069, 0.8532, 0.3887], ["As", 0.8999, 0.6256, 0.3823], ["Al", 0.9961, 0.2531, 0.3462], ["In", 0.2424, 0.9886, 0.3477], ["Al", 0.0099, 0.7599, 0.3456], ["In", 0.2534, 0.5036, 0.3478], ["Al", 0.4974, 0.2445, 0.3449], ["In", 0.7452, 0.9931, 0.3491], ["Al", 0.4938, 0.742, 0.3446], ["In", 0.7504, 0.4947, 0.3466], ["As", 0.1142, 0.125, 0.3033], ["As", 0.3858, 0.375, 0.3033], ["As", 0.1142, 0.625, 0.3033], ["As", 0.3858, 0.875, 0.3033], ["As", 0.6142, 0.125, 0.3033], ["As", 0.8858, 0.375, 0.3033], ["As", 0.6142, 0.625, 0.3033], ["As", 0.8858, 0.875, 0.3033], ["Al", 0.0, 0.0, 0.26], ["In", 0.25, 0.25, 0.26], ["Al", 0.0, 0.5, 0.26], ["In", 0.25, 0.75, 0.26], ["Al", 0.5, 0.0, 0.26], ["In", 0.75, 0.25, 0.26], ["Al", 0.5, 0.5, 0.26], ["In", 0.75, 0.75, 0.26], ["As", 0.1142, 0.375, 0.2166], ["As", 0.3858, 0.125, 0.2166], ["As", 0.1142, 0.875, 0.2166], ["As", 0.3858, 0.625, 0.2166], ["As", 0.6142, 0.375, 0.2166], ["As", 0.8858, 0.125, 0.2166], ["As", 0.6142, 0.875, 0.2166], ["As", 0.8858, 0.625, 0.2166], ["Al", 0.0, 0.25, 0.1733], ["In", 0.25, 0.0, 0.1733], ["Al", 0.0, 0.75, 0.1733], ["In", 0.25, 0.5, 0.1733], ["Al", 0.5, 0.25, 0.1733], ["In", 0.75, 0.0, 0.1733], ["Al", 0.5, 0.75, 0.1733], ["In", 0.75, 0.5, 0.1733], ["As", 0.1142, 0.125, 0.13], ["As", 0.3858, 0.375, 0.13], ["As", 0.1142, 0.625, 0.13], ["As", 0.3858, 0.875, 0.13], ["As", 0.6142, 0.125, 0.13], ["As", 0.8858, 0.375, 0.13], ["As", 0.6142, 0.625, 0.13], ["As", 0.8858, 0.875, 0.13], ["Al", 0.9977, 0.0094, 0.0881], ["In", 0.2506, 0.2495, 0.0809], ["Al", 0.9965, 0.4989, 0.0857], ["In", 0.2638, 0.7364, 0.09], ["Al", 0.5052, 0.0002, 0.0847], ["In", 0.748, 0.2497, 0.0853], ["Al", 0.4998, 0.4988, 0.087], ["In", 0.7437, 0.7565, 0.0889], ["As", 0.0998, 0.3728, 0.0391], ["As", 0.4057, 0.1276, 0.0379], ["As", 0.1379, 0.8851, 0.0568], ["As", 0.3926, 0.6221, 0.0421], ["As", 0.6099, 0.3785, 0.0422], ["As", 0.8914, 0.1357, 0.0413], ["As", 0.6176, 0.8722, 0.0395], ["As", 0.8875, 0.6427, 0.0478], ["Al", 0.0249, 0.2333, 0.9869], ["In", 0.2932, 0.96, 0.0081], ["Al", 0.0273, 0.7679, 0.0144], ["In", 0.2486, 0.497, 0.002], ["Al", 0.4694, 0.301, 0.9926], ["In", 0.7892, 0.9751, 0.0044], ["Al", 0.5068, 0.7396, 0.9951], ["In", 0.7423, 0.5227, 0.0082], ["O", 0.68, 0.132, 0.6985], ["O", 0.8149, 0.3984, 0.8117], ["O", 0.0598, 0.0937, 0.9783], ["O", 0.9912, 0.1081, 0.7943], ["Si", 0.5436, 0.0316, 0.8807], ["Si", 0.0609, 0.9714, 0.9574], ["O", 0.4936, 0.3359, 0.8694], ["O", 0.4032, 0.7832, 0.6617], ["O", 0.0146, 0.6866, 0.5951], ["O", 0.9336, 0.4647, 0.6807], ["O", 0.1238, 0.1746, 0.4568], ["Si", 0.8852, 0.5401, 0.7144], ["Si", 0.0581, 0.6863, 0.5487], ["Si", 0.6375, 0.458, 0.7196], ["O", 0.4841, 0.4587, 0.4742], ["O", 0.0321, 0.4945, 0.8268], ["O", 0.6068, 0.1863, 0.4828], ["Si", 0.167, 0.5277, 0.8216], ["Sc", 0.5006, 0.792, 0.8604], ["Sc", 0.7242, 0.7376, 0.6992], ["O", 0.6048, 0.2261, 0.5809], ["O", 0.4419, 0.9427, 0.894], ["O", 0.3927, 0.682, 0.5934], ["Si", 0.5005, 0.2523, 0.8323], ["Si", 0.7506, 0.1534, 0.895], ["Si", 0.565, 0.0688, 0.7114], ["O", 0.1111, 0.6719, 0.9891], ["Si", 0.4508, 0.437, 0.6613], ["Sc", 0.3062, 0.843, 0.9233], ["O", 0.7844, 0.9515, 0.9465], ["Si", 0.3518, 0.9411, 0.5111], ["O", 0.5836, 0.0025, 0.7528], ["Si", 0.7652, 0.4963, 0.5731], ["O", 0.1149, 0.3809, 0.4911], ["O", 0.1057, 0.8843, 0.6215], ["O", 0.8608, 0.4598, 0.9705], ["O", 0.9862, 0.8802, 0.984], ["O", 0.858, 0.0027, 0.7466], ["O", 0.0027, 0.5957, 0.9264], ["O", 0.2116, 0.1026, 0.5989], ["Sc", 0.3716, 0.4832, 0.7551], ["O", 0.4627, 0.3576, 0.6231], ["Si", 0.8604, 0.9438, 0.9077], ["Si", 0.8835, 0.1275, 0.7642], ["O", 0.5233, 0.9723, 0.679], ["O", 0.226, 0.5293, 0.865], ["O", 0.4021, 0.4856, 0.9128], ["O", 0.0181, 0.8674, 0.691], ["O", 0.815, 0.9091, 0.8136], ["Si", 0.3432, 0.9153, 0.7758], ["O", 0.9695, 0.8143, 0.7641], ["O", 0.9962, 0.9627, 0.915], ["O", 0.7399, 0.8634, 0.6658], ["O", 0.4777, 0.6166, 0.5272], ["Si", 0.1644, 0.1639, 0.6394], ["O", 0.5596, 0.7723, 0.7161], ["Si", 0.4633, 0.7257, 0.5557], ["O", 0.6901, 0.5689, 0.4525], ["O", 0.8837, 0.2058, 0.7251], ["O", 0.7543, 0.5009, 0.5251], ["O", 0.463, 0.1642, 0.7121], ["Si", 0.3465, 0.2314, 0.7035], ["Si", 0.7369, 0.2846, 0.8162], ["Si", 0.5687, 0.067, 0.501], ["O", 0.9849, 0.7555, 0.5174], ["O", 0.2282, 0.57, 0.9399], ["O", 0.7, 0.0424, 0.6156], ["O", 0.7615, 0.7526, 0.5234], ["O", 0.7075, 0.3408, 0.7231], ["O", 0.6259, 0.1051, 0.9102], ["O", 0.5934, 0.7183, 0.8998], ["O", 0.9979, 0.2401, 0.8632], ["O", 0.2286, 0.8419, 0.778], ["O", 0.9278, 0.5117, 0.7584], ["O", 0.2674, 0.2266, 0.7429], ["O", 0.3204, 0.0467, 0.7863], ["Si", 0.9084, 0.0751, 0.5336], ["Si", 0.1696, 0.0877, 0.5542], ["O", 0.0996, 0.065, 0.6652], ["O", 0.4316, 0.0535, 0.511], ["Si", 0.4654, 0.8563, 0.695], ["O", 0.9125, 0.1286, 0.4897], ["O", 0.604, 0.2969, 0.8047], ["O", 0.4397, 0.8568, 0.8045], ["O", 0.8183, 0.1456, 0.5604], ["O", 0.821, 0.0464, 0.878], ["O", 0.3074, 0.2866, 0.4688], ["O", 0.8083, 0.2679, 0.6552], ["Si", 0.9431, 0.4332, 0.7971], ["O", 0.3377, 0.3535, 0.9938], ["O", 0.6332, 0.0377, 0.5418], ["Si", 0.3493, 0.6772, 0.6379], ["Si", 0.1309, 0.758, 0.6071], ["O", 0.4008, 0.8321, 0.5344], ["Si", 0.1653, 0.5076, 0.4994], ["O", 0.0333, 0.0721, 0.5534], ["Si", 0.308, 0.5746, 0.8991], ["O", 0.857, 0.8359, 0.4596], ["O", 0.3625, 0.7007, 0.8891], ["O", 0.3954, 0.8225, 0.974], ["O", 0.2792, 0.194, 0.665], ["Sc", 0.5887, 0.846, 0.7708], ["O", 0.1759, 0.7553, 0.561], ["O", 0.7867, 0.6153, 0.9224], ["O", 0.7417, 0.5567, 0.7155], ["O", 0.6089, 0.6439, 0.9718], ["O", 0.2951, 0.5038, 0.513], ["O", 0.626, 0.937, 0.8596], ["O", 0.157, 0.7636, 0.9171], ["O", 0.0876, 0.561, 0.5335], ["O", 0.3805, 0.3709, 0.6981], ["Si", 0.2166, 0.7086, 0.7657], ["Si", 0.7705, 0.2366, 0.6985], ["O", 0.6165, 0.4905, 0.9112], ["O", 0.8998, 0.4212, 0.8959], ["O", 0.8747, 0.4325, 0.5887], ["O", 0.1998, 0.9501, 0.954], ["Si", 0.7341, 0.8537, 0.8466], ["O", 0.7841, 0.1778, 0.792], ["O", 0.7847, 0.8466, 0.5925], ["O", 0.3804, 0.5542, 0.6563], ["O", 0.8198, 0.8305, 0.883], ["O", 0.1446, 0.5831, 0.458], ["Si", 0.0455, 0.2149, 0.8185], ["O", 0.1628, 0.6563, 0.8052], ["Si", 0.1882, 0.2621, 0.4893], ["O", 0.0346, 0.2971, 0.9412], ["O", 0.8717, 0.9453, 0.5278], ["O", 0.4678, 0.3916, 0.5478], ["Si", 0.0112, 0.7656, 0.7219], ["O", 0.2459, 0.4535, 0.7925], ["O", 0.752, 0.8064, 0.7509], ["O", 0.3517, 0.8977, 0.4629], ["O", 0.7575, 0.6279, 0.5884], ["O", 0.128, 0.6992, 0.7285], ["O", 0.8404, 0.2168, 0.924], ["O", 0.9078, 0.9842, 0.6362], ["Si", 0.5477, 0.3513, 0.5844], ["Si", 0.5108, 0.4019, 0.9105], ["Si", 0.7211, 0.7473, 0.5691], ["O", 0.2315, 0.984, 0.5294], ["Si", 0.8529, 0.884, 0.7693], ["O", 0.0835, 0.2694, 0.6317], ["O", 0.5262, 0.3141, 0.9462], ["O", 0.0086, 0.3155, 0.7883], ["Si", 0.887, 0.5208, 0.9291], ["Si", 0.689, 0.1172, 0.5757], ["O", 0.5867, 0.9696, 0.4677], ["Si", 0.6494, 0.6192, 0.9247], ["Si", 0.7805, 0.9363, 0.6283], ["O", 0.5856, 0.7674, 0.5707], ["Si", 0.4325, 0.4888, 0.5162], ["O", 0.3915, 0.2592, 0.8036], ["O", 0.6473, 0.4421, 0.5898], ["Si", 0.0307, 0.9525, 0.6538], ["O", 0.2126, 0.692, 0.6376], ["O", 0.1818, 0.1982, 0.8174], ["O", 0.1963, 0.2061, 0.5318], ["O", 0.9105, 0.5496, 0.4702], ["Si", 0.789, 0.4919, 0.4795], ["O", 0.5422, 0.4854, 0.7518], ["O", 0.5017, 0.1212, 0.8477], ["O", 0.5767, 0.4675, 0.6765], ["O", 0.3308, 0.6428, 0.7521], ["Sc", 0.9371, 0.3559, 0.6354], ["Si", 0.8689, 0.8242, 0.5062], ["O", 0.3823, 0.8972, 0.7303], ["Si", 0.2879, 0.1805, 0.7877], ["O", 0.9104, 0.6783, 0.7057], ["Si", 0.9467, 0.2937, 0.905], ["Si", 0.1153, 0.6569, 0.9416], ["O", 0.6492, 0.7645, 0.824], ["O", 0.7286, 0.2485, 0.862], ["O", 0.7948, 0.3656, 0.4641]]}, "structure_after_r2scan": {"lattice_angstrom": [[11.771, 0.0, 0.0], [0.0, 11.771, 0.0], [0.0, 0.0, 33.959]], "sites_fractional": [["Al", 0.9775, 0.1483, 0.452], ["In", 0.2612, 0.251, 0.4163], ["Al", 0.0082, 0.541, 0.4351], ["In", 0.2445, 0.7509, 0.4271], ["Al", 0.4708, 0.9558, 0.4369], ["In", 0.7064, 0.2427, 0.4398], ["Al", 0.552, 0.5157, 0.4361], ["In", 0.7555, 0.7335, 0.426], ["As", 0.1035, 0.3836, 0.39], ["As", 0.3962, 0.1054, 0.3882], ["As", 0.0965, 0.8838, 0.3959], ["As", 0.3996, 0.6236, 0.3946], ["As", 0.6025, 0.3704, 0.3878], ["As", 0.8688, 0.1437, 0.393], ["As", 0.6016, 0.8563, 0.3903], ["As", 0.8961, 0.6264, 0.3817], ["Al", 0.9952, 0.253, 0.3469], ["In", 0.2408, 0.9882, 0.348], ["Al", 0.01, 0.759, 0.3453], ["In", 0.2522, 0.5028, 0.3482], ["Al", 0.4959, 0.2445, 0.3452], ["In", 0.7445, 0.9926, 0.3503], ["Al", 0.4945, 0.7442, 0.3445], ["In", 0.7479, 0.4925, 0.3468], ["As", 0.1142, 0.125, 0.3033], ["As", 0.3858, 0.375, 0.3033], ["As", 0.1142, 0.625, 0.3033], ["As", 0.3858, 0.875, 0.3033], ["As", 0.6142, 0.125, 0.3033], ["As", 0.8858, 0.375, 0.3033], ["As", 0.6142, 0.625, 0.3033], ["As", 0.8858, 0.875, 0.3033], ["Al", 0.0, 0.0, 0.26], ["In", 0.25, 0.25, 0.26], ["Al", 0.0, 0.5, 0.26], ["In", 0.25, 0.75, 0.26], ["Al", 0.5, 0.0, 0.26], ["In", 0.75, 0.25, 0.26], ["Al", 0.5, 0.5, 0.26], ["In", 0.75, 0.75, 0.26], ["As", 0.1142, 0.375, 0.2166], ["As", 0.3858, 0.125, 0.2166], ["As", 0.1142, 0.875, 0.2166], ["As", 0.3858, 0.625, 0.2166], ["As", 0.6142, 0.375, 0.2166], ["As", 0.8858, 0.125, 0.2166], ["As", 0.6142, 0.875, 0.2166], ["As", 0.8858, 0.625, 0.2166], ["Al", 0.0, 0.25, 0.1733], ["In", 0.25, 0.0, 0.1733], ["Al", 0.0, 0.75, 0.1733], ["In", 0.25, 0.5, 0.1733], ["Al", 0.5, 0.25, 0.1733], ["In", 0.75, 0.0, 0.1733], ["Al", 0.5, 0.75, 0.1733], ["In", 0.75, 0.5, 0.1733], ["As", 0.1142, 0.125, 0.13], ["As", 0.3858, 0.375, 0.13], ["As", 0.1142, 0.625, 0.13], ["As", 0.3858, 0.875, 0.13], ["As", 0.6142, 0.125, 0.13], ["As", 0.8858, 0.375, 0.13], ["As", 0.6142, 0.625, 0.13], ["As", 0.8858, 0.875, 0.13], ["Al", 0.997, 0.0096, 0.088], ["In", 0.2492, 0.2501, 0.0809], ["Al", 0.9957, 0.4992, 0.0858], ["In", 0.2627, 0.7371, 0.0903], ["Al", 0.5048, 0.9994, 0.0848], ["In", 0.7481, 0.25, 0.0857], ["Al", 0.4995, 0.4989, 0.087], ["In", 0.7416, 0.7578, 0.089], ["As", 0.0945, 0.3696, 0.039], ["As", 0.4024, 0.1259, 0.0381], ["As", 0.1355, 0.8843, 0.0567], ["As", 0.3902, 0.6223, 0.0423], ["As", 0.6082, 0.3764, 0.0426], ["As", 0.8892, 0.1351, 0.0409], ["As", 0.6153, 0.8719, 0.0388], ["As", 0.8848, 0.642, 0.048], ["Al", 0.0176, 0.2311, 0.987], ["In", 0.2892, 0.9579, 0.0079], ["Al", 0.0218, 0.7678, 0.0149], ["In", 0.2457, 0.4951, 0.0039], ["Al", 0.4664, 0.2975, 0.9943], ["In", 0.7896, 0.9713, 0.0039], ["Al", 0.5016, 0.7391, 0.9954], ["In", 0.7377, 0.5233, 0.009], ["O", 0.6666, 0.1334, 0.6991], ["O", 0.8031, 0.3964, 0.8135], ["O", 0.0526, 0.0925, 0.9764], ["O", 0.9797, 0.1105, 0.7934], ["Si", 0.5341, 0.0284, 0.8823], ["Si", 0.0531, 0.9685, 0.9572], ["O", 0.4856, 0.3342, 0.8712], ["O", 0.3868, 0.7866, 0.6634], ["O", 0.0019, 0.6925, 0.5949], ["O", 0.9158, 0.4653, 0.6833], ["O", 0.1165, 0.1838, 0.4613], ["Si", 0.8697, 0.5421, 0.7171], ["Si", 0.0466, 0.6987, 0.5486], ["Si", 0.6213, 0.4617, 0.7216], ["O", 0.4792, 0.4691, 0.4754], ["O", 0.0199, 0.4948, 0.829], ["O", 0.6007, 0.1985, 0.4846], ["Si", 0.1551, 0.5269, 0.8238], ["Sc", 0.4917, 0.7887, 0.8614], ["Sc", 0.7076, 0.7383, 0.6993], ["O", 0.5965, 0.2358, 0.5827], ["O", 0.4326, 0.9394, 0.8953], ["O", 0.3835, 0.69, 0.5944], ["Si", 0.4904, 0.2499, 0.8343], ["Si", 0.7418, 0.1489, 0.8963], ["Si", 0.5504, 0.0724, 0.7119], ["O", 0.104, 0.6719, 0.9894], ["Si", 0.4372, 0.4444, 0.6622], ["Sc", 0.2971, 0.8385, 0.9237], ["O", 0.7761, 0.9412, 0.946], ["Si", 0.3455, 0.9518, 0.5122], ["O", 0.5678, 0.008, 0.7537], ["Si", 0.7563, 0.5056, 0.5731], ["O", 0.1113, 0.3904, 0.4939], ["O", 0.0869, 0.8891, 0.624], ["O", 0.8535, 0.455, 0.9714], ["O", 0.9772, 0.8812, 0.9853], ["O", 0.8475, 0.0057, 0.7458], ["O", 0.9975, 0.5873, 0.9275], ["O", 0.1951, 0.1038, 0.6016], ["Sc", 0.3555, 0.4838, 0.7561], ["O", 0.4546, 0.3656, 0.6242], ["Si", 0.8525, 0.9378, 0.9072], ["Si", 0.8711, 0.1303, 0.7639], ["O", 0.5076, 0.9752, 0.6802], ["O", 0.2184, 0.5239, 0.8664], ["O", 0.3955, 0.4831, 0.9146], ["O", 0.0058, 0.8686, 0.694], ["O", 0.7942, 0.9163, 0.8125], ["Si", 0.3301, 0.9163, 0.7774], ["O", 0.9535, 0.8155, 0.7665], ["O", 0.9882, 0.9557, 0.915], ["O", 0.7201, 0.8602, 0.6641], ["O", 0.473, 0.6277, 0.5287], ["Si", 0.1477, 0.1659, 0.6417], ["O", 0.5451, 0.776, 0.7175], ["Si", 0.4556, 0.7363, 0.5573], ["O", 0.6853, 0.5732, 0.4528], ["O", 0.8678, 0.2115, 0.7255], ["O", 0.7486, 0.5045, 0.5251], ["O", 0.4499, 0.1691, 0.712], ["Si", 0.3335, 0.2366, 0.7044], ["Si", 0.7256, 0.2821, 0.8177], ["Si", 0.5616, 0.0786, 0.5021], ["O", 0.9711, 0.7687, 0.5184], ["O", 0.2223, 0.5674, 0.9412], ["O", 0.6851, 0.0473, 0.6174], ["O", 0.7477, 0.767, 0.5227], ["O", 0.6885, 0.3428, 0.7236], ["O", 0.6178, 0.1002, 0.912], ["O", 0.5884, 0.7165, 0.9], ["O", 0.9855, 0.2369, 0.8637], ["O", 0.2157, 0.8427, 0.7804], ["O", 0.9139, 0.5143, 0.7609], ["O", 0.2587, 0.2332, 0.7448], ["O", 0.3072, 0.0483, 0.7872], ["Si", 0.897, 0.0876, 0.5347], ["Si", 0.1594, 0.0948, 0.5558], ["O", 0.0852, 0.0677, 0.6685], ["O", 0.4252, 0.0642, 0.5128], ["Si", 0.4504, 0.8591, 0.6963], ["O", 0.8979, 0.1544, 0.4931], ["O", 0.5928, 0.294, 0.8062], ["O", 0.4281, 0.859, 0.8057], ["O", 0.8105, 0.1514, 0.5648], ["O", 0.8128, 0.0431, 0.8788], ["O", 0.3034, 0.2915, 0.4729], ["O", 0.7899, 0.273, 0.6556], ["Si", 0.9307, 0.434, 0.7991], ["O", 0.3349, 0.3509, 0.9969], ["O", 0.6257, 0.0482, 0.543], ["Si", 0.3349, 0.6828, 0.6381], ["Si", 0.1157, 0.7655, 0.6079], ["O", 0.3933, 0.8429, 0.5363], ["Si", 0.1603, 0.5184, 0.4997], ["O", 0.0234, 0.0776, 0.5531], ["Si", 0.3007, 0.5704, 0.9003], ["O", 0.8485, 0.8426, 0.4585], ["O", 0.3554, 0.696, 0.8897], ["O", 0.3891, 0.8205, 0.974], ["O", 0.2621, 0.1996, 0.6669], ["Sc", 0.5768, 0.852, 0.7718], ["O", 0.1619, 0.7702, 0.5621], ["O", 0.7811, 0.6132, 0.9238], ["O", 0.7266, 0.5591, 0.7187], ["O", 0.6029, 0.6427, 0.9722], ["O", 0.2898, 0.5175, 0.5139], ["O", 0.6155, 0.9339, 0.8609], ["O", 0.1483, 0.7581, 0.9169], ["O", 0.0816, 0.5762, 0.5326], ["O", 0.3674, 0.3756, 0.6986], ["Si", 0.203, 0.7092, 0.7685], ["Si", 0.7539, 0.2404, 0.699], ["O", 0.61, 0.4893, 0.9119], ["O", 0.8879, 0.4172, 0.8966], ["O", 0.8638, 0.4421, 0.5907], ["O", 0.1914, 0.9446, 0.9544], ["Si", 0.7225, 0.8526, 0.8463], ["O", 0.7723, 0.1767, 0.7927], ["O", 0.7799, 0.8583, 0.5915], ["O", 0.3639, 0.5592, 0.6567], ["O", 0.8133, 0.8269, 0.8808], ["O", 0.1396, 0.5877, 0.4575], ["Si", 0.0332, 0.2151, 0.8188], ["O", 0.152, 0.6569, 0.8085], ["Si", 0.1831, 0.271, 0.4931], ["O", 0.0268, 0.2958, 0.9412], ["O", 0.8582, 0.9608, 0.5243], ["O", 0.4589, 0.4027, 0.5491], ["Si", 0.9967, 0.7662, 0.7244], ["O", 0.2305, 0.4534, 0.7933], ["O", 0.7379, 0.8121, 0.7498], ["O", 0.3471, 0.9079, 0.4646], ["O", 0.7499, 0.6385, 0.587], ["O", 0.1125, 0.6985, 0.7319], ["O", 0.8316, 0.2125, 0.9252], ["O", 0.8906, 0.9889, 0.6413], ["Si", 0.5393, 0.3613, 0.5854], ["Si", 0.5048, 0.4003, 0.9121], ["Si", 0.7125, 0.759, 0.5688], ["O", 0.2251, 0.9948, 0.5307], ["Si", 0.8381, 0.8883, 0.769], ["O", 0.0654, 0.2703, 0.6339], ["O", 0.5209, 0.3125, 0.9476], ["O", 0.9972, 0.3178, 0.7893], ["Si", 0.8795, 0.5163, 0.9301], ["Si", 0.6788, 0.1251, 0.5779], ["O", 0.5804, 0.9818, 0.4688], ["Si", 0.6436, 0.6178, 0.9255], ["Si", 0.7661, 0.9407, 0.6292], ["O", 0.5772, 0.7781, 0.5734], ["Si", 0.4269, 0.5004, 0.5171], ["O", 0.3791, 0.2582, 0.8068], ["O", 0.6382, 0.4533, 0.5906], ["Si", 0.0148, 0.9558, 0.6572], ["O", 0.1985, 0.6975, 0.6375], ["O", 0.1692, 0.1985, 0.8183], ["O", 0.1882, 0.217, 0.5362], ["O", 0.9053, 0.5591, 0.4708], ["Si", 0.7849, 0.498, 0.4794], ["O", 0.5267, 0.4855, 0.7543], ["O", 0.4929, 0.1186, 0.8495], ["O", 0.5607, 0.4794, 0.6788], ["O", 0.317, 0.6439, 0.7544], ["Sc", 0.921, 0.36, 0.6368], ["Si", 0.8564, 0.8366, 0.5052], ["O", 0.3671, 0.8992, 0.7317], ["Si", 0.2765, 0.1822, 0.7892], ["O", 0.896, 0.6795, 0.7079], ["Si", 0.9366, 0.2905, 0.9058], ["Si", 0.1083, 0.6524, 0.9423], ["O", 0.6375, 0.7634, 0.8239], ["O", 0.7188, 0.2437, 0.8633], ["O", 0.796, 0.3726, 0.463]]}, "definitions": "The barrier for holes is the channel's valence edge less the insulator's, and that for electrons is the insulator's conduction edge less the channel's. By our own rule, the glass's valence edge passes over one filled level for every 20 anions, which in oxides usually puts it 0.2 to 0.7 eV under the highest, and with nitrogen can put it further. Its conduction edge passes over up to as many empty levels that are spread over fewer than ten atoms.", "run_times": ["r²SCAN and HSE06 on the channel's crystal in our DFT code (8 atoms): 322 s on 16 vCPUs (Intel Xeon).", "melt, quench and vibrations of the glass with PET-MAD, 6 runs (115 atoms): 929 to 3,135 s each on 4 vCPUs (AMD EPYC, Intel Xeon).", "r²SCAN relaxation of the glass in our DFT code, 6 runs (115 atoms): 183 to 496 s each on 16 vCPUs (AMD EPYC, Intel Xeon).", "levels of the glass in our DFT code, once with HSE06 and twice with dielectric-dependent PBE0, 6 runs (115 atoms): 244 to 432 s each on 16 vCPUs (AMD EPYC, Intel Xeon).", "melt and quench of the insulator on the channel with PET-MAD, 10 runs (262 atoms): 617 to 1,680 s each on 16 vCPUs (AMD EPYC, Intel Xeon).", "r²SCAN relaxation of the stack in our DFT code, 10 runs (262 atoms): 230 to 549 s each on 16 vCPUs (AMD EPYC, Intel Xeon)."]}